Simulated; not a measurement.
{"formula": "ErBi2O4I", "space_group": "P4/mmm", "property": "Seebeck coefficient against doping and temperature", "of": {"carriers": "holes"}, "method": {"name": "Boltzmann equation at a constant relaxation time, on HSE06's bands without spin–orbit coupling, as our own script fitted them to its levels and r²SCAN's", "program": "Our DFT code and BoltzTraP2 26.3.1", "known_error": "In our only tests with gaps over 1 eV in r²SCAN, on three oxides and TiCoSb, whose gaps reach 2.2 eV, it fell short of all 14 measured coefficients, typically by a third. Those tests were with spin–orbit coupling."}, "notes": ["BoltzTraP2 interpolated the bands from 247 k-points that symmetry leaves distinct, and misses further points near the edges by about 1 meV.", "Each mass is that of one parabolic band with as many holes and the same conductivity or Seebeck coefficient.", "While one sign of carrier conducts, the coefficient depends on how the relaxation time changes with energy, and not on its length. The second set of values has scattering in proportion to the density of states, which in doped crystals missed measurements by more, nearly always falling short, and sometimes had the wrong sign.", "The highest power factor is sought among the dopings of 10¹⁷ to 10²¹ per cm³ that give the coefficient the carriers' own sign, and leave the Fermi level within 0.5 eV of the gap.", "Doping only moves the Fermi level in the static crystal's bands, which is crude at 10²¹ per cm³. Phonon drag and polarons are left out, and whether the crystal can be so doped or so heated isn't calculated.", "The remaining notes are on the crystal's structure and ground state.", "Er is calculated as trivalent, with its 4f electrons held in the core, so their moment and levels are left out. Its PAW file is pslibrary's, regenerated with an added f projector that was set by agreement with VASP.", "The gap in r²SCAN is typically 20 to 30% too narrow, by our tests.", "With spin–orbit coupling a gap in r²SCAN is usually too narrow, so it needn't be nearer the real one than the gap without.", "The ground state's values with spin–orbit coupling are our DFT code's without it, plus the changes that VASP finds in r²SCAN, since our DFT code can't add it with our PAW files that hold 4f electrons in the core."], "caution": "Some of these results are doubtful; see the notes after them.", "structure": {"cell": {"a": 3.889, "c": 9.667}, "sites": [["Er", "1a", 0, 0, 0], ["Bi", "2h", 0.5, 0.5, 0.2532], ["O", "4i", 0, 0.5, 0.1394], ["I", "1b", 0, 0, 0.5]], "relaxed_in": "r²SCAN", "starting_structure": "a measured one from the Crystallography Open Database"}, "values": {"net_doping_per_cm3": [1e+18, 1e+19, 1e+20, 1e+21], "seebeck_coefficient_microvolt_per_K": {"300 K": [598, 400, 203, 48], "600 K": [667, 469, 272, 100], "900 K": [717, 519, 322, 143]}, "seebeck_coefficient_with_scattering_by_density_of_states_microvolt_per_K": {"300 K": [581, 383, 186, 18], "600 K": [637, 438, 240, 55], "900 K": [675, 477, 279, 93]}, "seebeck_coefficient_by_axis_microvolt_per_K": {"a": {"300 K": [598, 400, 203, 46], "600 K": [665, 467, 270, 94], "900 K": [712, 514, 316, 135]}, "c": {"300 K": [859, 670, 515, 244], "600 K": [970, 772, 565, 294], "900 K": [936, 738, 534, 297]}}, "conductivity_over_relaxation_time_1e18_per_ohm_m_s": {"300 K": [0.042, 0.42, 4.1, 31], "600 K": [0.036, 0.36, 3.5, 29], "900 K": [0.032, 0.32, 3.1, 27]}, "conductivity_over_relaxation_time_by_axis_1e18_per_ohm_m_s": {"a": {"300 K": [0.063, 0.63, 6.1, 46], "600 K": [0.054, 0.54, 5.3, 42], "900 K": [0.046, 0.46, 4.5, 38]}, "c": {"300 K": [6.1e-05, 0.00062, 0.0071, 0.88], "600 K": [0.00075, 0.0076, 0.086, 2.4], "900 K": [0.0023, 0.023, 0.24, 4.0]}}, "fermi_level_below_the_valence_band_top_eV": {"300 K": [-0.13, -0.07, 0.0, 0.15], "600 K": [-0.3, -0.18, -0.05, 0.13], "900 K": [-0.49, -0.31, -0.13, 0.1]}, "conductivity_mass_in_electron_masses": {"300 K": [0.67, 0.68, 0.69, 0.9], "600 K": [0.78, 0.78, 0.79, 0.97], "900 K": [0.89, 0.89, 0.91, 1.1]}, "seebeck_mass_in_electron_masses": {"300 K": [2.3, 2.2, 2.1, 1.6], "600 K": [1.9, 1.9, 1.9, 1.8], "900 K": [1.9, 1.9, 1.9, 1.9]}, "highest_power_factor_over_relaxation_time_1e10_W_per_m_K2_s": {"300 K": 17, "600 K": 34, "900 K": 55}, "doping_at_that_power_factor_per_cm3": {"300 K": 1e+20, "600 K": 4e+20, "900 K": 8e+20}, "seebeck_coefficient_at_that_power_factor_microvolt_per_K": {"300 K": 171, "600 K": 166, "900 K": 155}}, "ground_state": {"method": "r²SCAN", "program": "our DFT code", "energy_above_hull_meV_per_atom": 0, "magnetic_order_without_4f_moments": "none"}, "notes_on_the_results": {"notes": ["The bands are r²SCAN's, corrected by a fit to HSE06's own levels at 58 k-points. Near the edges the fit misses a point that is left out of it by about 2 meV, on average.", "The bands have a gap of 2.20 eV, against a gap of 1.79 eV in r²SCAN. The 4f electrons of Er are held in the core. That leaves out their moments, which would scatter the carriers, and their levels, which may lie in the gap and trap them.", "Within 0.3 eV of their top, the valence bands have maxima at X (2 valleys). Valleys with a barrier of under 15 meV between them count as one.", "These bands leave out spin–orbit coupling, which our DFT code can't give with the PAW files that we made to hold 4f in the core. It would change the coefficient wherever it splits or moves a band's edge. In VASP's r²SCAN, the bands have a gap of 1.42 eV with it, and a gap of 1.78 eV without.", "The values without an axis are for grains of all orientations side by side. It can conduct under 5% as well along c as it does at best, so the coefficient there is of little use.", "The remaining notes are on the crystal's structure and ground state.", "The ground state's band edges weren't searched for again with spin–orbit coupling, so its gap with that may be too wide."]}, "run_times": {"this_property": ["Our DFT code, r²SCAN single point with band energies, 7 runs (8 atoms, 72 k-points): from 4 s (bands at 3 k-points) to 14 s (bands at 134 k-points) on 4 vCPUs (Intel Xeon), summing to 49 s.", "Gaussian-process model of a hybrid's correction to the bands, 3 runs: 1 s each on 4 vCPUs (AMD EPYC), summing to 3 s.", "Our DFT code, HSE06 single point with band energies, 2 runs (8 atoms, 36 k-points, light settings): 50 s (bands at 20 k-points) and 99 s (bands at 28 k-points) on 16 vCPUs.", "BoltzTraP2, band interpolation and Boltzmann transport (8 atoms, 4 bands, 247 irreducible k-points): 11 s on 4 vCPUs (AMD EPYC).", "BoltzTraP2, band interpolation and search for valleys (8 atoms, 4 bands, 247 irreducible k-points): 9 s on 4 vCPUs (AMD EPYC).", "Together these used 45 vCPU-minutes."]}}